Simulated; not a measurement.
{"formula": "SrRhTeO6", "space_group": "P312", "property": "band gap", "method": {"name": "HSE06, without phonons or spin–orbit coupling", "program": "dft", "known_error": "In our one test on a magnet of a 4d or 5d metal HSE06's gap was about 2 eV wider than the measured one, and in 44 magnetic insulators of 3d metals it missed by 0.7 eV on average."}, "notes": ["The least direct gap is taken within one spin.", "HSE06 with spin–orbit coupling isn't set up here for magnets.", "Spin–orbit coupling, which is left out, may change this gap.", "An atomic sphere holds only a third to three quarters of a 4d or 5d ion's spin.", "The remaining notes are on the crystal's structure and ground state.", "The ground state's two gaps alone don't show whether spin–orbit coupling has inverted the bands.", "The magnetic orders were compared without spin–orbit coupling, which is strong on Rh, and can change which is lowest.", "r²SCAN can choose the wrong magnetic order, or give one to a crystal that really has none."], "caution": "Some of these results are doubtful; see the notes after them.", "values": {"band_gap_eV": 1.8, "gap_type": "indirect, but nearly direct", "valence_top_at": "M", "conduction_bottom_at": "Γ", "least_direct_gap_eV": 1.81, "least_direct_gap_at": "M", "band_gap_with_spin_orbit_eV": null, "sizes_of_the_largest_moments_within_atomic_spheres_μB": {"Rh": 0.55, "O": 0.12}}, "structure": {"cell": {"a": 5.209, "c": 5.4}, "sites": [["Sr", "1a", 0, 0, 0], ["Rh", "1d", "1/3", "2/3", 0.5], ["Te", "1f", "2/3", "1/3", 0.5], ["O", "6l", 0.3778, 0.0073, 0.7012]], "relaxed_in": "r²SCAN", "starting_structure": "a calculated one, made by putting other elements into a structure from the Materials Project or the Crystallography Open Database and relaxing it with the learned potential PET-OMat"}, "ground_state": {"method": "r²SCAN", "program": "dft", "energy_above_hull_meV_per_atom": 9, "band_gap_eV": 0.32, "band_gap_with_spin_orbit_eV": 0.32, "magnetic_order": "ferromagnetic", "kind_of_order_is_decided_in_this_method": false}, "notes_on_the_results": {"notes": ["Both edges belong to the minority spin.", "HSE06 can hold up moments and open a false gap in a compound of a 4d or 5d metal that is really a metal, as many ruthenates and molybdates are.", "The remaining notes are on the crystal's structure and ground state.", "The magnetic order is undecided, since the lowest states are too close to rank with confidence.", "A distortion to a lower symmetry strains the crystal by up to 1.4% and shifts atoms by up to 0.05 Å, which is averaged out in the structure that is given."]}, "run_times": {"this_property": ["HSE06 single point with band energies (9 atoms, 63 k-points, bands at 8 k-points, spin-polarised): 42 s on 16 vCPUs (AMD EPYC)."]}}